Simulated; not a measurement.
{"formula": "Mg5Se4S", "space_group": "Immm", "property": "point defect", "of": {"defect": "interstitial H"}, "method": {"name": "HSE06 supercell at one k-point, with the atoms held where r²SCAN left them after a search in PBEsol, and corrected for its size", "program": "VASP 6.6.1, with our DFT code for the band gap and the permittivities, and pydefect 0.10.1 for the correction"}, "notes": ["Charges from +1 to −1 were calculated, in a supercell of 60 atoms whose images lie 11.5 Å apart. There, at one mean-value k-point, away from Γ, VASP relaxed eleven defect structures with PBEsol, and then, with r²SCAN, the best at each charge that the defect held. A relaxation stops, often at its first step in the second functional, once it is predicted to gain under 4 meV more in the first or 8 meV in the second, and that gain is counted. One that runs out of steps may have up to 50 meV left. The size correction (after Kumagai and Oba) uses a static permittivity of 16.7 to 18.6 by axis.", "Only its likeliest places were calculated, so a lower one may have been missed. Only the nearest neighbours are listed, so longer bonds may be left out.", "The remaining notes are on the crystal's structure and ground state.", "The gap in r²SCAN is typically 20 to 30% too narrow, by our tests."], "caution": "Some of these results are doubtful; see the notes after them.", "structure": {"cell": {"a": 3.83, "b": 5.422, "c": 19.167}, "sites": [["Mg", "2a", 0, 0, 0], ["Mg", "4i", 0, 0, 0.2016], ["Mg", "4i", 0, 0, 0.4055], ["Se", "4j", 0.5, 0, 0.0991], ["Se", "4j", 0.5, 0, 0.302], ["S", "2d", 0.5, 0, 0.5]], "relaxed_in": "r²SCAN", "starting_structure": "a calculated one from the Alexandria database"}, "values": {"host_band_gap_eV": 2.69, "stable_charges": null, "transition_levels": [{"charges": "+1/-1", "above_valence_band_eV": null, "below_conduction_band_eV": null}]}, "ground_state": {"method": "r²SCAN", "program": "our DFT code", "energy_above_hull_meV_per_atom": 17, "magnetic_order": "none"}, "notes_on_the_results": {"notes": ["VASP then ran HSE06 on three of the defect's structures and on the perfect cell, with the atoms held. Those are the states that were stable in r²SCAN or might become so, and the hybrid hasn't tested any other charge. The valence-band top is the perfect cell's highest level, moved by r²SCAN's step from its k-point to the true top, and the gap of 2.7 eV is HSE06's by our DFT code.", "As the Fermi level rises through the gap, the defect's charge seems to go from +1 to −1. (+1/−1) isn't settled: at a charge of 0, the study in r²SCAN, with self-interaction taken out, traps its electron, and the hybrid binds it less than that study does, and by under 0.6 eV if at all, on a structure from that study. Whatever that state's energy, the charges +1 and −1 cross 2.16 eV above the valence-band top and 0.53 eV below the conduction-band bottom, so the donor level is at least that deep. The charge of −1 may not be stable at all, since the state at a charge of 0 may lie lower.", "Counting from the valence-band top, the study from r²SCAN's energies, in the same gap, has (+1/0) at 1.99 eV; (0/−1) unsettled at 2.31 eV. That study's energy at a charge of 0 isn't plain r²SCAN's, whose self-interaction tends to spread a carrier. The trapped electron's energy is taken from its orbital, as calculated in the same structure without that carrier. Not all of that study's levels are settled.", "At a charge of +1, it has 1 S at 1.37 Å. At a charge of −1, it has 3 Mg at 1.91 to 1.98 Å.", "With self-interaction taken out, the study in r²SCAN traps an electron 0.71 eV from the conduction-band bottom, at a charge of 0. Methods can differ by half an eV or more on such a carrier, even on one structure.", "These further numbers aren't settled. A state at a charge of 0 isn't counted, since a carrier is bound less than in r²SCAN with its self-interaction taken out. If it is counted, then by HSE06's own states, at +1, 0 and −1, the metastable (+1/0) lies 0.07 eV below the conduction-band bottom.", "HSE06 often makes so wide a gap too narrow, by a few tenths of an eV or, in the widest, by over 2 eV, so levels may lie further from one edge or both than is given, and one just inside the true gap may be missed."], "on_the_method": {"known_error": "This sort of defect wasn't checked systematically, but donors' levels deeper than 0.1 eV were 0.3 eV from measured ones on average, and anion vacancies' 0.5 eV."}}, "run_times": {"this_property": ["Our DFT code, r²SCAN single point (10 atoms, 48 k-points): 8 s on 4 vCPUs (AMD EPYC).", "Our DFT code, HSE06 single point with band energies (10 atoms, 64 k-points, bands at 1 k-point): 61 s on 16 vCPUs (AMD EPYC).", "Our DFT code, r²SCAN single point with band energies (10 atoms, 144 k-points, bands at 4 k-points): 11 s on 4 vCPUs (AMD EPYC).", "Our DFT code, r²SCAN DFPT Γ-point phonons, permittivity and Born charges with their ground state (10 atoms, 80 k-points, further k-points of its own for the field's response): 34 s on 16 vCPUs (AMD EPYC).", "pydefect, finite-size charge corrections, 20 runs: 2 to 3 s each on 4 vCPUs, summing to 46 s.", "Its runs, timed or not, include those on the perfect crystal, and the semilocal search for the defect's structures."]}}